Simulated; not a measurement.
{"formula": "PmYbS3", "space_group": "Cmcm", "property": "band gap", "method": {"name": "HSE06, without phonons or spin–orbit coupling", "program": "our DFT code", "known_error": "We have no test on such magnets, and in our tests on 44 magnetic insulators of 3d metals HSE06 missed the measured gap by 0.7 eV on average."}, "notes": ["Whether the gap is direct is judged in the zone of the magnetic cell, which is twice as large as the crystal's primitive cell and folds its bands.", "Real 4f levels can lie within the gap, and absorb light below it.", "HSE06 with spin–orbit coupling isn't set up here for magnets.", "Spin–orbit coupling, which is left out, splits a partly filled f shell, and may change this gap markedly.", "The remaining notes are on the crystal's structure and ground state.", "Pm is calculated as trivalent, with its 4f electrons held in the core, so their moment and levels are left out. Its PAW file is pslibrary's, regenerated with an added f projector that was set by agreement with VASP.", "r²SCAN binds trivalent Yb too weakly, by about 0.6 eV for each Yb atom beyond its usual error, and divalent YbCl₂ by 0.4, in our tests against measurement. It also puts Yb's filled 4f levels too high, which narrows the gap of a compound of divalent Yb or closes it.", "The ground state's values with spin–orbit coupling are our DFT code's without it, plus the changes that VASP finds in r²SCAN, since our DFT code can't add it with our PAW files that hold 4f electrons in the core.", "r²SCAN can give a metal moments that are too large, or that the real one lacks, and can choose the wrong order."], "caution": "The crystal's structure or ground state is in some doubt; see the notes after the results.", "structure": {"cell": {"a": 3.872, "b": 12.571, "c": 9.479}, "sites": [["Pm", "4c", 0, 0.2524, 0.25], ["Yb", "4a", 0, 0, 0], ["S", "4c", 0, 0.9114, 0.25], ["S", "8f", 0, 0.3563, 0.5665]], "relaxed_in": "r²SCAN", "starting_structure": "a guess, made by putting other elements into another crystal's structure, and relaxing or resizing it with learned potentials"}, "values": {"band_gap_eV": 1.62, "gap_type": "indirect", "least_direct_gap_eV": 1.77, "band_gap_with_spin_orbit_eV": null, "sizes_of_the_largest_moments_within_atomic_spheres_μB": {"Yb": 0.97}}, "ground_state": {"method": "r²SCAN", "program": "our DFT code", "energy_above_hull_meV_per_atom": 21, "band_gap_eV": 0.0, "band_gap_with_spin_orbit_eV": 0.0, "magnetic_order_without_the_4f_moments_of_Pm": "antiferromagnetic"}, "notes_on_the_results": {"notes": ["The structure was relaxed as a metal's, since r²SCAN leaves it no gap.", "The remaining notes are on the crystal's structure and ground state.", "With an open 4f shell on Yb, the crystal may really have a gap: in our tests r²SCAN left none in NaYbS₂, to which HSE06 gave 2.2 eV.", "Spin–orbit coupling takes the ground state's density of states at the Fermi level from 0.15 to 0.25 per eV per atom."]}, "run_times": {"this_property": ["Our DFT code, HSE06 single point with band energies, 2 runs (20 atoms, 40 k-points, spin-polarised): 23 min (bands at 5 k-points) and 24 min (bands at 6 k-points) on 32 vCPUs (AMD EPYC)."]}}